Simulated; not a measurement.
{"formula": "ZrNiSn", "space_group": "F-43m", "property": "an insulator's optical gap, which is its quasiparticle gap less the exciton's binding", "method": {"name": "G₀W₀ with the Wannier–Mott model, starting from the crystal as relaxed in r²SCAN", "program": "dft", "as_run": ["Optical gap by G₀W₀, with the Wannier–Mott model in place of the Bethe–Salpeter equation, in the DFT code, from r²SCAN's states on its structure from r²SCAN. Spin–orbit coupling, phonons and the ions' screening are left out."], "by_quantity": ["optical gap: G₀W₀ and the Wannier–Mott model, for the lowest exciton, which may be dark or indirect; estimated for the indirect exciton, with the direct one at 1.29 eV, and with the binding by the Wannier–Mott model"], "in_general": "The lowest singlet exciton's binding energy is taken off G₀W₀'s gap from r²SCAN. Spin–orbit coupling, phonons and the ions' screening are left out. The result missed 45 measured optical gaps above 3 eV by 0.4 eV on average, against HSE06's 0.8. It averaged 0.3 eV too low above 5 eV. Those tests extrapolated the basis, where this calculation takes the DFT code's correction for it, and their errors needn't hold where compact d or f levels form a band edge. The DFT code calculates the quasiparticle levels and solves the equation. Our own scripts extrapolate both in k-points, apply the DFT code's correction for the incomplete basis, subtract the binding from the gap, and use the Wannier–Mott formula for an exciton that is too wide.", "caveats": ["No parameter was fitted to measurement, but r²SCAN is G₀W₀'s usual start here because it came nearest to measured gaps in tests, which may have included this crystal."]}, "notes": ["Optical gap by G₀W₀, with the Wannier–Mott model in place of the Bethe–Salpeter equation, in the DFT code, from r²SCAN's states on its structure from r²SCAN. Spin–orbit coupling, phonons and the ions' screening are left out."], "caution": "Some of these results are doubtful; see the notes after them.", "structure": {"cell": {"a": 6.114}, "sites": [["Zr", "4a", 0, 0, 0], ["Ni", "4c", 0.25, 0.25, 0.25], ["Sn", "4b", 0.5, 0.5, 0.5]], "relaxed_in": "r²SCAN", "starting_structure": "a calculated one from the Materials Project"}, "values": {"optical_gap_by_G₀W₀_and_the_Wannier–Mott_model_in_eV": "0.71 (estimated for the indirect exciton, with the direct one at 1.29 eV, and with the binding by the Wannier–Mott model)", "energy_of_the_lowest_direct_exciton_by_G₀W₀_and_the_Wannier–Mott_model_in_eV": 1.29, "excess_of_the_least_direct_gap_over_the_band_gap_by_G₀W₀_before_the_exciton_in_eV": 0.58, "binding_energy_of_the_exciton_that_the_optical_gap_counts_in_eV": "0.01 (by the Wannier–Mott model)", "band_gap_by_G₀W₀_before_the_exciton_in_eV": 0.72, "is_found_to_have_a_dark_or_weak_lowest_exciton_with_no_bright_line_within_0.4_eV_(counted_as_no_if_its_brightness_isn't_calculated)": false}, "notes_on_the_results": {"notes": ["Band gap by G₀W₀: 0.72 eV, indirect, from Γ to X. The least direct gap is 1.30 eV, at X.", "The bands' curvature at r²SCAN's least direct gap suggests an exciton with a radius of 37 Å, too wide for the equation's k-meshes, so the equation wasn't tried. The Wannier–Mott model stands in, with r²SCAN's masses and an electronic permittivity of 19.32 by perturbation theory. It gives a binding energy of 0.01 eV. The exciton's brightness isn't calculated.", "Optical gap: 0.71 eV, with a numerical error of about 0.25 eV. That error's share from the basis isn't measured for this crystal, but is taken as 40% of G₀W₀'s correction for it, and at least 0.25 eV. The optical gap is an estimate of the indirect exciton's energy. Only the direct exciton is calculated, which lies at 1.29 eV, and the indirect one is taken to be bound as strongly. Light makes an indirect exciton only with a phonon, so absorption begins weakly.", "The compact d levels of Ni converge very slowly with the basis in GW, so where they form a band edge, the gap rests on the DFT code's correction for that basis, and may be off by a few tenths of an eV. If the gap lies between d levels of Ni, it is among the least sure in GW, and two starts can differ by over 0.5 eV. Spin–orbit coupling changes r²SCAN's gap by under 0.02 eV, which isn't included."], "on_the_method": {"caveats": ["The bands' curvature at r²SCAN's least direct gap suggests an exciton with a radius of 37 Å, too wide for the equation's k-meshes, so the equation wasn't tried. The Wannier–Mott model stands in, with r²SCAN's masses and an electronic permittivity of 19.32 by perturbation theory. It gives a binding energy of 0.01 eV.", "The optical gap is an estimate of the indirect exciton's energy.", "The compact d levels of Ni converge very slowly with the basis in GW, so where they form a band edge, the gap rests on the DFT code's correction for that basis, and may be off by a few tenths of an eV."], "uncertainty_of_the_calculation": {"optical gap": "0.25 eV"}}}, "run_times": {"this_calculation": ["G₀W₀@r²SCAN quasiparticle energies with their ground state, 2 runs (3 atoms, 152 bands, 100 eV screening cutoff): 71 s (128 k-points) and 4.0 min (7×7×7 k-mesh) on 4 vCPUs (AMD EPYC).", "G₀W₀@r²SCAN quasiparticle energies without the basis correction, with their ground state (3 atoms, 7×7×7 k-mesh, 152 bands, 100 eV screening cutoff): 38 s on 4 vCPUs (Intel Xeon).", "G₀W₀@r²SCAN quasiparticle energies with the basis correction, with their ground state (3 atoms, 7×7×7 k-mesh, 111 bands, 100 eV screening cutoff): 39 s on 4 vCPUs (Intel Xeon).", "r²SCAN single point with band energies, 4 runs (3 atoms): from 3 s (7×7×7 k-mesh, bands at 2 k-points) to 9 s (9×9×9 k-mesh, bands at 53 k-points) on 4 vCPUs (AMD EPYC), summing to 20 s.", "r²SCAN DFPT permittivity and Born charges with their ground state (3 atoms, 9×9×9 k-mesh, 10×10×10 k-mesh for the field's response in a reduced basis, 14×14×14 k-mesh for the sum of the electric susceptibility): 2.2 min on 4 vCPUs (AMD EPYC).", "r²SCAN+SOC single point with band energies (3 atoms, 7×7×7 k-mesh, with a search for the band edges over many further k-points): 37 s on 4 vCPUs (AMD EPYC).", "Together these used 39 vCPU-minutes."]}}